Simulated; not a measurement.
{"material": "Zr on CdSe(000-1)", "family": "semiconductors under one contact", "design": {"semiconductor": "CdSe", "face": "(000-1)", "contact": "Zr"}, "name": "Zr on CdSe(000-1)", "semiconductor": "CdSe", "semiconductor_face": "(000-1)", "contact": "Zr", "contact_structure": "hcp", "contact_space_group": "P6_3/mmc", "spin": "none, so any magnetic order is left out", "terminating_element": null, "segregated_element": null, "method": "Periodic cells of alternating semiconductor and contact, each with two interfaces and its own orientation of the contact, which takes the strain. The learned potential PET-MAD chose each cell's endings and arrangement. Our DFT code then relaxed all but the semiconductor's middle in r²SCAN (PAW, 480 eV). A barrier joins r²SCAN's Fermi level to the bulk's HSE06 band edges through the electrostatic potential in that middle, with spin–orbit coupling in the valence edge. It is the named face's, and the interface energy is the mean of that face's and the opposite one's. The interface energy is against the bulk semiconductor and the strained contact, whose strain energy is the learned potential's, at the chemical potentials given, which are in the middle of any range that is left free, and against the pure element for any added atoms. That with no reservoir has each cell at the potentials that favour it least, of those that the two crystals allow. A relaxation has settled once its forces are under 0.12 eV/Å and the next step promises under 0.03 eV, or once they are under 0.35 eV/Å and two steps have gained under 0.03 eV.", "check_against_measurements": {"summary": "The calculated electron barriers were compared with 84 published values, for cleanly laid metals and a few silicides on 16 semiconductors, and their difference between two semiconductors under one contact was 0.42 eV off (root mean square), or 0.38 eV without two partly finished cases. Diamond, SiC, GaN and ZnO were then set aside, as their barriers had been 0.6 to 1.2 eV off in separate checks of changing the contact, and on the other eleven it was 0.30 eV off, against 0.58 eV for predicting none, with barriers that were 0.16 eV too low on average, and nearly 0.4 eV on ZnS, ZnTe and CdTe. The difference between two contacts on one III–V crystal was worse than predicting none, and so was that between two nitrides or other such compounds on Si or Ge. On Ge, counting a later comparison, six of the seven contacts that were calculated under 0.35 eV measure 0.49 to 0.60. The ordered alloys, InAs, GaSb, AlSb, AlP, BP, BAs, BeTe, CdSe, the polar faces of CdS, compound contacts on any of these but Si and Ge, hole barriers, interface energies and the effect of changing the face are unchecked.", "properties": {"electron barrier": {"bar": "missed, with an error in a change of 0.42 eV, against a bar of 0.40 and 1.50 for predicting no change, once two partly finished cases are counted", "least_change_taken_as_resolved": "0.45 eV"}}, "failed": {"a barrier's change between two contacts on one III–V crystal": "an error in a change of 0.22 eV, against a bar of 0.40 and 0.17 for predicting no change", "a barrier's change between two nitrides or other such compounds on Si or Ge": "an error in a change of 0.36 eV, against a bar of 0.40 and 0.26 for predicting no change"}}, "notes": ["on this polar face the barrier is rough, as the potential's slope in the semiconductor's middle is followed in a straight line to the face", "every interface is clean and at 0 K; the search lets the outer 3 to 4 Å of each crystal mix, which for a reactive metal can take up most or all of the contact, as that may be only 11 Å thick", "the search is short and can miss the lowest arrangement, and the barriers have no image lowering or band bending", "the k-mesh is shifted to leave out the zone's centre, so states at a band's very edge aren't sampled; a negative barrier means that the Fermi level lies in the band, and its size is rough", "VASP supplied the band edges' small steps from the k-mesh to the true extrema, and the spin–orbit shift", "the search could add or remove outer atoms, so the element that meets the contact needn't be the one that usually ends this face"], "caution": "Some of these results are doubtful; see the notes after them.", "electron_barrier_eV": -0.1, "hole_barrier_eV": 1.51, "hse06_band_gap_eV": 1.41, "interface_energy_J_per_m2": -1.29, "interface_energy_with_no_reservoir_J_per_m2": -0.55, "values_are": "means over the cells", "cells_without_a_result": 0, "barrier_standard_error_eV": 0.14, "barrier_standard_error_is": "from the 0.14 eV by which such a contact's cells usually scatter", "chemical_potentials_against_the_elements_eV": {"Cd": -0.76, "Se": -0.76, "Zr": 0.0}, "cells": [{"contact_face": "(0001)", "contact_strains_percent": [1.3, 1.3], "area_angstrom2": 65.4, "formula": "Cd28Se36Zr40", "electron_barrier_eV": -0.1, "hole_barrier_eV": 1.51, "interface_energy_J_per_m2": -1.29, "rough_electron_barrier_at_the_opposite_face_eV": -0.47, "k_mesh": [4, 4, 1], "largest_force_eV_per_angstrom": 0.044, "relaxation_settled": true, "thickest_mixed_layer_angstrom": 2.9, "contact_atoms": 40, "contact_atoms_over_3.6_angstrom_from_the_semiconductors": 16, "structure_from_the_learned_potential": {"lattice_angstrom": [[8.692, 0.0, 0.0], [4.346, 7.528, 0.0], [0.693, 3.455, 41.325]], "species": ["Zr", "Zr", "Zr", "Zr", "Zr", "Zr", "Zr", "Se", "Se", "Zr", "Zr", "Zr", "Zr", "Zr", "Zr", "Se", "Se", "Se", "Se", "Cd", "Cd", "Cd", "Cd", "Se", "Se", "Se", "Se", "Cd", "Cd", "Cd", "Cd", "Se", "Se", "Se", "Se", "Cd", "Cd", "Cd", "Cd", "Se", "Se", "Se", "Se", "Cd", "Cd", "Cd", "Cd", "Se", "Se", "Se", "Se", "Cd", "Cd", "Cd", "Cd", "Se", "Se", "Se", "Se", "Cd", "Cd", "Cd", "Cd", "Se", "Se", "Se", "Se", "Cd", "Cd", "Cd", "Cd", "Se", "Se", "Zr", "Se", "Zr", "Zr", "Zr", "Zr", "Zr", "Se", "Se", "Se", "Zr", "Zr", "Zr", "Zr", "Zr", "Zr", "Zr", "Zr", "Zr", "Zr", "Zr", "Zr", "Zr", "Zr", "Zr", "Zr", "Zr", "Zr", "Zr", "Zr", "Zr"], "cartesian_positions_angstrom": [[8.266, 5.124, -16.772], [7.698, 1.87, -16.623], [5.166, 4.142, -16.53], [2.016, 3.172, -16.458], [5.594, 7.294, -16.499], [11.286, 6.142, -16.442], [4.79, 0.948, -16.355], [2.693, 1.187, -14.815], [6.69, 5.644, -14.62], [6.788, 3.091, -14.077], [9.392, 5.276, -13.898], [6.773, 0.306, -13.817], [4.175, 5.26, -13.658], [9.483, 2.058, -13.365], [4.123, 2.097, -12.874], [10.918, 3.948, -12.066], [4.435, 7.428, -12.006], [9.097, 7.237, -11.987], [5.79, 3.846, -11.738], [13.082, 7.575, -9.307], [2.174, 3.784, -9.271], [8.771, 7.471, -9.287], [6.432, 3.769, -9.12], [6.551, 1.244, -8.44], [8.665, 4.977, -8.456], [2.25, 1.259, -8.511], [4.278, 5.094, -8.406], [6.519, 1.255, -5.757], [8.692, 5.018, -5.757], [2.173, 1.255, -5.757], [4.346, 5.018, -5.757], [0.0, 0.0, -4.877], [2.173, 3.764, -4.877], [4.346, 0.0, -4.877], [6.519, 3.764, -4.877], [0.0, 0.0, -2.212], [2.173, 3.764, -2.212], [4.346, 0.0, -2.212], [6.519, 3.764, -2.212], [6.519, 1.255, -1.332], [8.692, 5.018, -1.332], [2.173, 1.255, -1.332], [4.346, 5.018, -1.332], [6.519, 1.255, 1.332], [8.692, 5.018, 1.332], [2.173, 1.255, 1.332], [4.346, 5.018, 1.332], [0.0, 0.0, 2.212], [2.173, 3.764, 2.212], [4.346, 0.0, 2.212], [6.519, 3.764, 2.212], [0.0, 0.0, 4.877], [2.173, 3.764, 4.877], [4.346, 0.0, 4.877], [6.519, 3.764, 4.877], [6.519, 1.255, 5.757], [8.692, 5.018, 5.757], [2.173, 1.255, 5.757], [4.346, 5.018, 5.757], [6.552, 1.063, 8.43], [8.642, 5.039, 8.356], [2.242, 1.396, 8.406], [4.328, 4.965, 8.373], [6.507, 3.643, 9.141], [4.511, 7.49, 9.249], [8.632, 7.51, 9.335], [10.759, 3.945, 9.617], [5.135, 6.305, 11.598], [8.444, 6.407, 11.783], [6.808, 3.91, 11.745], [9.364, 2.813, 11.917], [6.84, 0.49, 12.178], [4.223, 2.898, 12.261], [11.2, 5.238, 12.332], [2.155, 0.746, 12.839], [4.892, 0.83, 14.093], [8.55, 4.572, 14.252], [5.013, 4.425, 14.224], [8.56, 0.297, 14.273], [2.388, 2.91, 14.493], [11.125, 5.823, 14.961], [6.86, 2.447, 15.132], [6.557, 6.245, 15.248], [4.264, 2.726, 16.953], [4.434, 5.965, 17.058], [6.509, 0.493, 17.045], [6.986, 4.221, 17.195], [0.712, 1.894, 16.925], [7.807, 7.385, 17.184], [10.045, 4.855, 17.245], [7.756, 2.242, 19.569], [2.192, 3.111, 19.614], [5.17, 4.345, 19.719], [11.43, 6.424, 19.685], [8.309, 5.441, 19.732], [1.405, 0.004, 19.56], [4.682, 1.16, 19.695], [7.071, 3.869, 22.246], [10.219, 5.041, 22.248], [4.629, 6.099, 22.32], [6.534, 0.706, 22.14], [7.636, 7.176, 22.158], [0.867, 1.811, 22.184], [3.947, 2.954, 22.294]]}, "structure_relaxed_in_r2scan": {"lattice_angstrom": [[8.692, 0.0, 0.0], [4.346, 7.528, 0.0], [0.651, 3.496, 41.307]], "species": ["Zr", "Zr", "Zr", "Zr", "Zr", "Zr", "Zr", "Se", "Se", "Zr", "Zr", "Zr", "Zr", "Zr", "Zr", "Se", "Se", "Se", "Se", "Cd", "Cd", "Cd", "Cd", "Se", "Se", "Se", "Se", "Cd", "Cd", "Cd", "Cd", "Se", "Se", "Se", "Se", "Cd", "Cd", "Cd", "Cd", "Se", "Se", "Se", "Se", "Cd", "Cd", "Cd", "Cd", "Se", "Se", "Se", "Se", "Cd", "Cd", "Cd", "Cd", "Se", "Se", "Se", "Se", "Cd", "Cd", "Cd", "Cd", "Se", "Se", "Se", "Se", "Cd", "Cd", "Cd", "Cd", "Se", "Se", "Zr", "Se", "Zr", "Zr", "Zr", "Zr", "Zr", "Se", "Se", "Se", "Zr", "Zr", "Zr", "Zr", "Zr", "Zr", "Zr", "Zr", "Zr", "Zr", "Zr", "Zr", "Zr", "Zr", "Zr", "Zr", "Zr", "Zr", "Zr", "Zr", "Zr"], "cartesian_positions_angstrom": [[8.297, 5.084, -16.738], [7.636, 1.858, -16.726], [5.176, 4.116, -16.551], [1.988, 3.09, -16.517], [5.578, 7.292, -16.468], [11.312, 6.076, -16.453], [4.746, 0.885, -16.371], [2.69, 1.184, -14.795], [6.695, 5.632, -14.623], [6.804, 3.051, -14.155], [9.405, 5.306, -13.809], [6.766, 0.291, -13.885], [4.143, 5.285, -13.671], [9.451, 2.053, -13.392], [4.168, 2.093, -12.894], [10.942, 3.903, -12.055], [4.445, 7.451, -11.988], [9.108, 7.262, -11.929], [5.821, 3.882, -11.801], [13.068, 7.577, -9.324], [2.184, 3.8, -9.29], [8.774, 7.488, -9.269], [6.436, 3.78, -9.226], [6.556, 1.273, -8.408], [8.662, 4.979, -8.436], [2.24, 1.268, -8.476], [4.295, 5.095, -8.39], [6.519, 1.255, -5.757], [8.692, 5.018, -5.757], [2.173, 1.255, -5.757], [4.346, 5.018, -5.757], [0.0, 0.0, -4.877], [2.173, 3.764, -4.877], [4.346, 0.0, -4.877], [6.519, 3.764, -4.877], [0.0, 0.0, -2.212], [2.173, 3.764, -2.212], [4.346, 0.0, -2.212], [6.519, 3.764, -2.212], [6.519, 1.255, -1.332], [8.692, 5.018, -1.332], [2.173, 1.255, -1.332], [4.346, 5.018, -1.332], [6.519, 1.255, 1.332], [8.692, 5.018, 1.332], [2.173, 1.255, 1.332], [4.346, 5.018, 1.332], [0.0, 0.0, 2.212], [2.173, 3.764, 2.212], [4.346, 0.0, 2.212], [6.519, 3.764, 2.212], [0.0, 0.0, 4.877], [2.173, 3.764, 4.877], [4.346, 0.0, 4.877], [6.519, 3.764, 4.877], [6.519, 1.255, 5.757], [8.692, 5.018, 5.757], [2.173, 1.255, 5.757], [4.346, 5.018, 5.757], [6.571, 1.089, 8.473], [8.717, 5.056, 8.377], [2.275, 1.466, 8.448], [4.364, 4.984, 8.391], [6.57, 3.676, 9.125], [4.537, 7.53, 9.194], [8.656, 7.529, 9.321], [10.85, 3.981, 9.591], [5.084, 6.321, 11.572], [8.504, 6.427, 11.804], [6.755, 4.062, 11.743], [9.154, 2.697, 12.055], [6.914, 0.454, 12.232], [4.243, 2.818, 12.268], [11.193, 5.142, 12.365], [2.149, 0.695, 12.84], [4.93, 0.82, 14.128], [8.614, 4.623, 14.349], [4.962, 4.383, 14.223], [8.618, 0.222, 14.354], [2.361, 2.8, 14.519], [11.187, 5.756, 15.023], [6.86, 2.461, 15.16], [6.509, 6.185, 15.266], [4.172, 2.747, 16.958], [4.417, 5.985, 17.138], [6.461, 0.511, 17.073], [6.965, 4.205, 17.244], [0.72, 1.874, 16.99], [7.774, 7.384, 17.196], [9.974, 4.886, 17.29], [7.768, 2.236, 19.593], [2.195, 3.116, 19.606], [5.12, 4.361, 19.728], [11.402, 6.443, 19.703], [8.277, 5.471, 19.76], [1.4, 0.017, 19.566], [4.676, 1.209, 19.673], [6.978, 3.842, 22.226], [10.208, 5.0, 22.216], [4.62, 6.113, 22.308], [6.495, 0.698, 22.152], [7.625, 7.236, 22.142], [0.823, 1.853, 22.231], [3.892, 2.975, 22.319]]}}], "notes_on_the_results": {"notes": ["in cell 1 the two interfaces together are rich in the semiconductor's anions, as the search could choose among a face's endings and add atoms; a real contact with fewer to draw on could have another barrier", "at electron barriers under 0.16 eV the Fermi level is inside r²SCAN's own conduction band, whose electrons may hold the barrier up", "in its cell the two crystals have mixed, so the interface isn't abrupt: the barrier there is that of the mixed layer found, and not of the contact's own crystal and face, and the interface energy includes the heat of that reaction, as far as this thin cell and short search let it go", "the search could add or remove atoms at the chemical potentials given, as if from a reservoir, and the interface energy includes what that gained; had the two crystals been their only source, with pure elements left over, the same cells would give −0.55 J/m², or less if those elements reacted in turn", "the calculated gap is 0.2 to 0.4 eV narrower than the measured one"]}, "run_times": ["structure search with the learned potential PET-MAD (104 atoms): 444 s on 16 vCPUs (AMD EPYC).", "r²SCAN relaxation in our DFT code (104 atoms): 168 s on 16 vCPUs (AMD EPYC).", "r²SCAN single point in our DFT code (104 atoms): 590 s on 16 vCPUs (AMD EPYC)."]}